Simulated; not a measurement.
{"formula": "NbVCrFe", "space_group": "F-43m", "property": "magnetic ground state among collinear orders", "method": {"name": "r²SCAN", "program": "dft", "known_error": "On metals of V to Ni other than oxides and halides in our tests, it told rightly whether a magnet has a net moment or is an antiferromagnet in 82 of 96, made strong magnets' net moments 14% too large on average, and gave moments to 13 of 22 that have no magnetic order. Its competing phases and elements may have used any of our builds. Put on one zero, their energies agreed within 0.13 meV per atom in nine of ten, but about one magnetic run in fifty ended in another state."}, "notes": ["The moments are spins alone, and a site's is that within a sphere whose radius is about 0.4 of its atom's shortest bond.", "The polarisation is averaged over about 0.1 eV.", "Moments that are too large can reverse the polarisation's sign, as they do in iron.", "r²SCAN puts the magnetic metals Cr, Fe and Co too low in energy beside many of their compounds, so one that has been made can seem unstable, most of all where that element is among its competing phases.", "In our tests r²SCAN made most magnetic metals' net moments too large, a few by over half. A weak moment can be several times too large, and even a large one may not be real."], "caution": "Some of these results are doubtful; see the notes after them.", "values": {"magnetic_order": "ferrimagnetic", "kind_of_order_is_decided_in_this_method": true, "net_moment_μB_per_formula_unit": 1.09, "magnetisation_T": 0.23, "site_moments_μB": {"Nb": -0.52, "V": -1.64, "Cr": 1.61, "Fe": 2.27}, "spin_polarisation_at_fermi_level_percent": 21, "list_of_orders": [{"order": "the ground state's order (spins opposed in all of the Cr–V pairs at 2.62 Å, all of the Fe–V pairs at 2.62 Å and none of the Cr–Fe pairs at 3.03 Å)", "energy_meV_per_magnetic_atom": 0}, {"order": "spins opposed in 1/3 of the Cr–Fe pairs at 3.03 Å (no moment on V, 0.3 μB on Cr and 1.4 μB on Fe)", "energy_meV_per_magnetic_atom": 76}, {"order": "spins opposed in 3/4 of the Fe–V pairs at 2.62 Å (0.2 μB on V, no moment on Cr and 0.7 μB on Fe)", "energy_meV_per_magnetic_atom": 92}]}, "structure": {"cell": {"a": 6.056}, "sites": [["Nb", "4a", 0, 0, 0], ["V", "4b", 0.5, 0.5, 0.5], ["Cr", "4c", 0.25, 0.25, 0.25], ["Fe", "4d", 0.75, 0.75, 0.75]], "relaxed_in": "r²SCAN", "starting_structure": "a calculated one from the Alexandria database"}, "ground_state": {"method": "r²SCAN", "program": "dft", "energy_above_hull_meV_per_atom": 124}, "notes_on_the_results": {"notes": ["By their coarse meshes of k-points, the list's energies can be several meV off.", "Spins are opposed in all of the Cr–V pairs at 2.62 Å and in all of the Fe–V pairs at 2.62 Å.", "This is the lowest state found from 16 collinear starts. The list's distances and energies, per V or Cr or Fe atom, are from rougher runs with fewer k-points, on the structure relaxed from parallel spins. Some spins of a parallel start turned over by themselves, so there is no relaxed parallel state to compare with. The list leaves out the state without moments, which lies at +93."]}}